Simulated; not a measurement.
{"series": "Capture at the levels of Ti_Hf–F_i in monoclinic HfO₂", "what_changes": "the charge", "about": "These values are gathered from the members' own records, and the series may have further members that aren't given here. A pair of members is compared in the methods that have both. The methods disagree on it if two put it in opposite orders, each by more than any stated margin, and it's otherwise too close to tell if one is within that margin. Signs are counted likewise. A percentage is null where the mean size is within the margin. Agreement between methods doesn't show that they're right.", "quantities": [{"quantity": "the level above the valence band, in eV", "methods_and_checks": ["DFT, in supercells of 120 to 224 sites, with the screened hybrid HSE06, r²SCAN with 1/ε∞ of exact exchange (DD-r²SCAN), the middle-range hybrid HISS and plain r²SCAN. Each has its own band edges and its own curves, along the line between the two charges' minima. A small v is a vacancy. HSE06's levels passed their lab check, missing 55 measured ones, mostly in Si, Ge and GaN, by 0.13 eV on average (10% of the gap), while HISS's and r²SCAN's failed it. HSE06's differences within a host missed by 0.14 eV, nearly their own mean size, its only three in oxides were about 0.4 eV too shallow, and no gate oxide or silicon nitride was checked."], "members": [{"member": "(-1/-2)", "HSE06": 3.95, "DD-r²SCAN": 4.25, "HISS": 4.13, "r²SCAN": 3.49}, {"member": "(-2/-3)", "note": "Its own record has further notes.", "HSE06": 5.45, "DD-r²SCAN": 5.8, "HISS": 6.01, "r²SCAN": 4.57}], "agreement": {"margin": 0.03, "all methods": {"on_each_member's_sign": {"disagree": 0}, "on_each_pair's_order": {"disagree": 0}}, "DD-r²SCAN against HSE06": {"on_each_member's_sign": {"disagree": 0}, "on_each_pair's_order": {"disagree": 0}, "mean_difference": 0.325, "mean_absolute_difference_as_percent_of_the_mean_size": 6.9, "mean_absolute_difference_in_changes_between_members_as_percent_of_their_mean_size": 3.3}, "HISS against HSE06": {"on_each_member's_sign": {"disagree": 0}, "on_each_pair's_order": {"disagree": 0}, "mean_difference": 0.37, "mean_absolute_difference_as_percent_of_the_mean_size": 7.9, "mean_absolute_difference_in_changes_between_members_as_percent_of_their_mean_size": 25.3}, "r²SCAN against HSE06": {"on_each_member's_sign": {"disagree": 0}, "on_each_pair's_order": {"disagree": 0}, "mean_difference": -0.67, "mean_absolute_difference_as_percent_of_the_mean_size": 14.3, "mean_absolute_difference_in_changes_between_members_as_percent_of_their_mean_size": 28.0}}}, {"quantity": "the mean of the two charges' relaxation energies, in eV", "methods_and_checks": ["DFT, in supercells of 120 to 224 sites, with the screened hybrid HSE06, r²SCAN with 1/ε∞ of exact exchange (DD-r²SCAN), the middle-range hybrid HISS and plain r²SCAN. Each has its own band edges and its own curves, along the line between the two charges' minima. A small v is a vacancy. These missed their lab check: 20 in HSE06, mostly in GaN, were too large by 0.17 eV on average (53% of their mean), as an offset and not a factor, though changes within a host were good to 28%."], "members": [{"member": "(-1/-2)", "HSE06": 1.07, "DD-r²SCAN": 1.11, "HISS": 1.17, "r²SCAN": 0.94}, {"member": "(-2/-3)", "note": "Its own record has further notes. r²SCAN's rests on an extended curve.", "HSE06": 0.91, "DD-r²SCAN": 0.98, "HISS": 1.06, "r²SCAN": 0.73}], "agreement": {"margin": 0.03, "all methods": {"on_each_member's_sign": {"disagree": 0}, "on_each_pair's_order": {"disagree": 0}}, "DD-r²SCAN against HSE06": {"on_each_member's_sign": {"disagree": 0}, "on_each_pair's_order": {"disagree": 0}, "mean_difference": 0.055, "mean_absolute_difference_as_percent_of_the_mean_size": 5.6, "mean_absolute_difference_in_changes_between_members_as_percent_of_their_mean_size": 18.7}, "HISS against HSE06": {"on_each_member's_sign": {"disagree": 0}, "on_each_pair's_order": {"disagree": 0}, "mean_difference": 0.125, "mean_absolute_difference_as_percent_of_the_mean_size": 12.6, "mean_absolute_difference_in_changes_between_members_as_percent_of_their_mean_size": 31.3}, "r²SCAN against HSE06": {"on_each_member's_sign": {"disagree": 0}, "on_each_pair's_order": {"disagree": 0}, "mean_difference": -0.155, "mean_absolute_difference_as_percent_of_the_mean_size": 15.7, "mean_absolute_difference_in_changes_between_members_as_percent_of_their_mean_size": 31.2}}}, {"quantity": "the classical barrier to capturing an electron, in eV, where the level is in the gap and the curves give one under 2.5", "methods_and_checks": ["DFT, in supercells of 120 to 224 sites, with the screened hybrid HSE06, r²SCAN with 1/ε∞ of exact exchange (DD-r²SCAN), the middle-range hybrid HISS and plain r²SCAN. Each has its own band edges and its own curves, along the line between the two charges' minima. A small v is a vacancy. These missed their lab check: half of 16 in HSE06 were 0.12 to 2.3 eV where the measured activation energy is under 0.09, so a high one doesn't show that the real capture is slow."], "members": [{"member": "(-1/-2)", "note": "DD-r²SCAN's and r²SCAN's rest on an extended curve.", "r²SCAN": 0.01}, {"member": "(-2/-3)", "note": "Its own record has further notes. r²SCAN's rests on an extended curve.", "DD-r²SCAN": 0.01, "HISS": 0.06}]}]}